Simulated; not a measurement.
{"subject": "Diffusion of one W adatom on monolayer WS₂ under 1.5% of biaxial tension", "series": ["Adatoms on monolayer WS₂ under 1.5% of biaxial tension, in which the adatom changes", "W adatoms on monolayer WS₂, under strain, in which the biaxial strain changes"], "substrate": "The cell has W₁₆S₃₂ and one adatom, in 12.87 × 12.87 Å at 60°, and is 18.6 Å high. The sheet is free-standing, with no atom held, and its unstrained r²SCAN+rVV10 lattice constant is 3.170 Å. The clean slab was relaxed in each semilocal method, also from one random shake, which found nothing lower by over 0.02 eV.", "method": {"r²SCAN+rVV10": "Plane-wave PAW in the DFT code, with a cutoff of 450 eV (the middle of a smooth one), 2 × 2 k-points centred on Γ, Gaussian smearing of 0.01 eV extrapolated to zero, and a dipole correction. Spin is collinear, with a free moment. Each site and saddle is converged to 0.03 eV/Å on DFT's own forces, and each saddle's DFT curvature along its path is negative or nearly zero, unless a doubt says otherwise. Forces had an SCF tolerance of 1e-6 eV an atom, which is looser than the default. Each energy had the default, and the program's search for lower electronic states.", "rev-vdW-DF2": "Converged in the same way at its own lattice constant (+0.1%), with a cutoff of 420 eV. Its points began at r²SCAN+rVV10's, and it had no search of its own for other sites or paths.", "PBEsol": "Converged in the same way at its own lattice constant (-0.8%), with a cutoff of 420 eV. Its points began at r²SCAN+rVV10's, and it had no search of its own for other sites or paths.", "HSE06+D3(BJ)": "Single points on r²SCAN+rVV10's structures, at 420 eV, with the search for lower electronic states. D3 has its published weights, under which its coefficients can jump along a path, so the barriers are HSE06's without it. Only each route's highest saddle was repeated.", "search": "The learned potential PET-MAD-S v1.6.0 and then PET-OMat-S v1.0.0, corrected to this case's 35 r²SCAN+rVV10 points, proposed the structures. From 6 unlike places it found 2 sites and traced 2 paths between sites. Exchange with the surface's atoms isn't covered. Every energy here is DFT's, but which sites a saddle joins, and the stability of each point in other directions, rest on that corrected potential.", "left_out": "The energies have no zero-point or thermal part, and no spin–orbit coupling. The cell is neutral, and the surface has no defects but those named."}, "known_errors": ["Against 87 measured barriers on flat faces, mostly of metals, r²SCAN+rVV10's median error is 26% (0.08 eV), more often too high than too low, which misses our mark of 20%. Between cases that share an adatom or a substrate and differ by over 0.1 eV, it has the right order in 169 of 186 pairs, with a mean error of 47% of the mean difference. The measurements have errors too, and those of different laboratories sometimes differ severalfold. Only 9 of them aren't on metals (Ge(001), Si(001), TiO2(110), graphene), and there the median error is 31% (0.09 eV), or 26% in PBEsol.", "Against 26 measured adsorption energies of metal atoms, nearly all on metals, r²SCAN+rVV10's median error is 26% (0.53 eV; always guessing the measured median gives 15%), and it binds too strongly in 21. That misses our mark of 10%.", "A harder search from other starts, begun on another potential, was made for 10 random cases of this sort. It changed 1 of 8 barriers by over 0.03 eV (+0.03 eV), and 1 more had a value in only one of the searches. Rearranged structures are only met by chance, and it met one over 0.1 eV below the usual search's lowest in none of those cases. In one its lowest site was 0.4 eV (15%) higher.", "In 5 random cases on sheets, a wider cell changed barriers by a mean of 0.01 eV (2% of their mean size) and at most 0.02 eV, and adsorption energies by a mean of 0.03 eV (1% of their mean size) and at most 0.08 eV. In 1 case the larger cell gave no barrier."], "meanings": "An adsorption energy is from the clean slab and the free atom, and is negative where the atom binds. A barrier for hopping is the highest saddle on the lowest route that was found from the adatom's lowest site to a copy of it, less that site's energy. A structure counts as rearranged, and not as a site, if an atom of the slab has left its place, or if the adatom lies over 2 Å below where it would touch the slab from above (by covalent radii).", "doubts": ["Some of these results are doubtful; see the notes after them."], "energies_eV": {"barrier for hopping, in the easiest direction": {"r²SCAN+rVV10": 0.399, "HSE06": 0.291}, "adsorption energy": {"r²SCAN+rVV10": -1.496, "HSE06+D3(BJ)": -1.63}, "adsorption energy in the rearranged structure": {"r²SCAN+rVV10": -3.973}}, "agreement_between_methods": ["The barrier for hopping spans 0.336 eV among these 4 methods, or 74% of their mean size.", "The adsorption energy spans 0.451 eV among these 4 methods, or 27% of their mean size.", "They agree on the sign of each energy that more than one of them gives."], "rates_per_second": {"about": "At 25, 100, 250 and 400 °C, for crossing one copy of that saddle from the site that its barrier counts from, by transition-state theory with no tunnelling or recrossing. Every method takes r²SCAN+rVV10's prefactors, which treat the adatom alone, on a held slab, as a quantum harmonic oscillator. The prefactors haven't been checked against measurements, and an error of 0.1 eV in a barrier changes a rate 49-fold at 25 °C and 5.6-fold at 400 °C.", "hopping, in the easiest direction": {"prefactor": "5.5e12, 5.4e12, 5.4e12, 5.4e12 (from vibrations of 2.7, 2.7 and 3.0 THz at the site, and 1.8 and 2.2 THz across the saddle)", "r²SCAN+rVV10": "9.8e5, 2.2e7, 7.8e8, 5.6e9", "rev-vdW-DF2": "3.0e4, 1.4e6, 1.1e8, 1.2e9", "PBEsol": "1.4e2, 1.8e4, 4.9e6, 1.1e8", "HSE06": "6.6e7, 6.4e8, 8.5e9, 3.6e10", "fastest_over_slowest": "4.8e5, 3.5e4, 1.7e3, 3.3e2"}}, "routes_in_r²SCAN+rVV10": {"barrier for hopping, in the easiest direction": "Routes of this height span the whole plane. On the corrected potential one of them has 2 moves, of 1.9 and 1.9 Å, and advances by (-1.6, 2.8) Å."}, "sites_and_saddles_in_r²SCAN+rVV10": {"lowest site": {"place": "the site above W", "nearest_neighbours_A": "3 S at 2.42, 1 W at 3.02", "height_over_the_clean_slab's_outermost_atom_A": 1.51, "most_displaced_atom_of_the_slab": "S, by 0.10 Å", "adatom's_Bader_charge_e": 0.63, "adatom's_Hirshfeld_moment_muB": 4.01, "cell's_moment_muB": 6.0, "highest_filled_and_lowest_empty_level_at_the_sampled_k_points_from_the_vacuum_eV": {"r²SCAN+rVV10": [-4.8, -4.18], "HSE06+D3(BJ)": [-4.83, -3.97]}, "atoms_around_the_adatom_A": "W 0.00 0.00 0.00; S 1.68 0.97 -1.45; S -1.68 0.97 -1.45; S 0.00 -1.94 -1.45; W 0.00 0.00 -3.02; S 0.00 3.73 -1.51; S 3.23 -1.87 -1.51; S -3.23 -1.87 -1.51"}, "saddle of the hop": {"energy_over_the_lowest_site_eV": 0.399, "place": "0.7 Å from a hexagon's centre", "nearest_neighbours_A": "2 S at 2.52", "height_over_the_clean_slab's_outermost_atom_A": 1.94, "most_displaced_atom_of_the_slab": "S, by 0.04 Å", "adatom's_Bader_charge_e": 0.47, "adatom's_Hirshfeld_moment_muB": 4.73, "cell's_moment_muB": 6.0, "highest_filled_and_lowest_empty_level_at_the_sampled_k_points_from_the_vacuum_eV": {"r²SCAN+rVV10": [-4.68, -3.91], "HSE06+D3(BJ)": [-4.76, -3.71]}, "adatom's_rough_share_of_the_motion_along_the_path": 0.97, "atoms_around_the_adatom_A": "W 0.00 0.00 0.00; S 1.03 -1.27 -1.91; S -0.59 1.53 -1.91; S -2.17 -1.26 -1.93; S 2.66 1.53 -1.93; W 1.04 0.60 -3.47; W -0.57 -2.19 -3.48; W -2.18 0.60 -3.48"}, "other site 1": {"energy_over_the_lowest_site_eV": 0.325, "place": "a hexagon's centre", "nearest_neighbours_A": "3 S at 2.54", "height_over_the_clean_slab's_outermost_atom_A": 1.76, "most_displaced_atom_of_the_slab": "S, by 0.04 Å", "adatom's_Bader_charge_e": 0.54, "adatom's_Hirshfeld_moment_muB": 4.46, "cell's_moment_muB": 6.0, "highest_filled_and_lowest_empty_level_at_the_sampled_k_points_from_the_vacuum_eV": {"r²SCAN+rVV10": [-4.87, -3.94]}, "atoms_around_the_adatom_A": "W 0.00 0.00 0.00; S 1.62 -0.94 -1.72; S 0.00 1.87 -1.72; S -1.62 -0.94 -1.72; W 1.61 0.93 -3.28; W 0.00 -1.86 -3.28; W -1.61 0.93 -3.28; S 3.23 1.86 -1.75; S 0.00 -3.73 -1.75; S -3.23 1.86 -1.75"}, "rearranged structure": {"energy_over_the_lowest_site_eV": -2.477, "nearest_neighbours_A": "1 S at 2.14, 2 S at 2.50, 2 W at 2.60, 1 W at 3.06", "height_over_the_clean_slab's_outermost_atom_A": 0.25, "most_displaced_atom_of_the_slab": "S, by 2.09 Å, with its neighbours 1 W at 2.14 Å", "adatom's_Bader_charge_e": 0.99, "adatom's_Hirshfeld_moment_muB": 0.0, "highest_filled_and_lowest_empty_level_at_the_sampled_k_points_from_the_vacuum_eV": {"r²SCAN+rVV10": [-5.77, -4.5]}, "atoms_around_the_adatom_A": "W 0.00 0.00 0.00; S 0.00 1.15 1.80; S -1.55 -1.95 -0.24; S 1.55 -1.95 -0.24; W 1.70 -0.18 -1.96; W -1.70 -0.18 -1.96; W 0.00 2.48 -1.79; S 3.24 0.77 -0.35; S -3.24 0.77 -0.35; W 0.00 -2.94 -1.83; S 0.00 0.73 -3.43; S -1.59 3.48 -0.27; S 1.59 3.48 -0.26"}}, "clean_surface": {"band_edges_on_a_Γ_centred_3x3_mesh_from_the_vacuum_eV": {"r²SCAN+rVV10": [-5.85, -4.26], "HSE06+D3(BJ)": [-6.06, -4.08]}, "the_same_at_the_k_points_of_the_adatom's_runs,_which_can_miss_the_edges": {"r²SCAN+rVV10": [-5.85, -3.97], "HSE06+D3(BJ)": [-6.06, -3.77]}}, "free_atom": {"moment_muB": {"r²SCAN+rVV10": 6.0, "rev-vdW-DF2": 6.0, "PBEsol": 6.0, "HSE06+D3(BJ)": 6.0}, "note": "Each is that method's lowest state, while the real atom has 4 unpaired electrons (by ASE's table)."}, "notes_on_the_results": {"doubts": ["The search met a structure in which the atom has gone beneath the surface, or displaced or reacted with its atoms, and which is 2.48 eV lower in r²SCAN+rVV10. So any barriers are those of a metastable adatom, and the barrier to that structure, which wasn't calculated, may be lower."]}, "run_times": ["r²SCAN+rVV10 scan of a sheet's lattice constant in the DFT code (3 atoms): 13 s on 8 vCPUs (AMD EPYC).", "r²SCAN+rVV10 relaxation of a clean slab (48 atoms): 109 s on 16 vCPUs (AMD EPYC).", "search for sites and paths on the learned potential PET-MAD-S v1.6.0 (49 atoms): 164 s on 8 vCPUs (Intel Xeon).", "r²SCAN+rVV10 single points that steer the search in the DFT code, 6 runs (49 atoms): 13 to 22 s each on one H100.", "search for sites and paths on the learned potential PET-OMat-S v1.0.0, corrected to the DFT points so far, 3 runs (49 atoms): 134 to 278 s each on 8 vCPUs (AMD EPYC, Intel Xeon).", "r²SCAN+rVV10 points that settle a minimum, and its search for lower states, in the DFT code, 3 runs (49 atoms): 30 to 56 s each on one H100.", "r²SCAN+rVV10 points that settle a saddle, and its search for lower states, in the DFT code (49 atoms): 58 s on one H100.", "r²SCAN+rVV10 single point of a clean slab, with the search for lower states, in the DFT code (48 atoms): 109 s on 16 vCPUs (AMD EPYC).", "r²SCAN+rVV10 states of a free atom in the DFT code (1 atoms): 31 s on 8 vCPUs (AMD EPYC).", "r²SCAN+rVV10 single point of a clean slab, for its band edges, in the DFT code (48 atoms): 9 s on one H200.", "r²SCAN+rVV10 single points for the adatom's vibrations in the DFT code, 2 runs (49 atoms): 18 to 24 s each on one H100.", "rev-vdW-DF2 scan of a sheet's lattice constant in the DFT code (3 atoms): 23 s on 8 vCPUs (AMD EPYC).", "rev-vdW-DF2 relaxation of a clean slab, 2 runs (48 atoms): 16 to 61 s each on 16 vCPUs (AMD EPYC).", "rev-vdW-DF2 single point of a clean slab, with the search for lower states, in the DFT code (48 atoms): 30 s on 16 vCPUs (AMD EPYC).", "rev-vdW-DF2 states of a free atom in the DFT code (1 atoms): 30 s on 8 vCPUs (AMD EPYC).", "rev-vdW-DF2 points that settle a minimum, and its search for lower states, in the DFT code (49 atoms): 41 s on one H100.", "rev-vdW-DF2 points that settle a saddle, and its search for lower states, in the DFT code (49 atoms): 26 s on one H100.", "PBEsol scan of a sheet's lattice constant in the DFT code (3 atoms): 12 s on 8 vCPUs (AMD EPYC).", "PBEsol relaxation of a clean slab, 2 runs (48 atoms): 7 to 35 s each on 16 vCPUs (AMD EPYC).", "PBEsol single point of a clean slab, with the search for lower states, in the DFT code (48 atoms): 26 s on 16 vCPUs (AMD EPYC).", "PBEsol states of a free atom in the DFT code (1 atoms): 13 s on 8 vCPUs (AMD EPYC).", "PBEsol points that settle a minimum, and its search for lower states, in the DFT code (49 atoms): 32 s on one H100.", "PBEsol points that settle a saddle, and its search for lower states, in the DFT code (49 atoms): 29 s on one H100.", "HSE06+D3(BJ) single point of a clean slab, with the search for lower states, in the DFT code (48 atoms): 28 s on one H200.", "HSE06+D3(BJ) states of a free atom in the DFT code (1 atoms): 27 s on 8 vCPUs (AMD EPYC).", "HSE06+D3(BJ) single point of a clean slab, for its band edges, in the DFT code (48 atoms): 9 s on one H200.", "HSE06+D3(BJ) single points, with the search for lower states, in the DFT code (49 atoms): 53 s on one H100."]}